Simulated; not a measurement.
{"formula": "Cs3Ba2PuO6", "space_group": "C2/m", "property": "magnetic ground state among collinear orders", "method": {"name": "r²SCAN+U (U = 1 eV on Pu)", "program": "dft", "known_error": "Our tests don't give its error for the magnetic order of a compound of Np or Pu, and it can choose the wrong order, or give one to a crystal that really has none."}, "notes": ["The moments are spins alone, and a site's is that within a sphere whose radius is about 0.4 of its atom's shortest bond.", "A label such as O1 counts that element's sites, in the structure's order.", "The values with spin–orbit coupling rest on a further run, with no atom moved and the spins started along c. All the others leave it out. A small change in an actinide's spin doesn't show that the coupling matters little.", "The moments on plutonium are the spins alone, without the orbital moment, which opposes the spin and is usually as large or larger. The real moments on plutonium, and their order, may be quite different, or they may vanish."], "caution": "Some of these results are doubtful; see the notes after them.", "values": {"magnetic_order": "ferromagnetic", "kind_of_order_is_decided_in_this_method": false, "net_moment_μB_per_formula_unit": 3.0, "magnetisation_T": 0.13, "site_moments_μB": {"Pu": 2.83, "O1": -0.04, "O2": -0.04}, "with_spin_orbit": {"sizes_of_spin_moments_μB": {"Pu": 2.65}, "net_spin_moment_μB_per_formula_unit": 2.84}, "without_it_on_the_same_k_points": {"sizes_of_spin_moments_μB": {"Pu": 2.83}, "net_spin_moment_μB_per_formula_unit": 3.0}, "list_of_orders": [{"order": "spins opposed in 2/3 of the Pu–Pu pairs at 6.65 Å and all at 7.15 Å", "energy_meV_per_magnetic_atom": 0.0}, {"order": "parallel spins", "energy_meV_per_magnetic_atom": 0}, {"order": "spins opposed in none of the Pu–Pu pairs at 6.65 Å and all at 7.15 Å", "energy_meV_per_magnetic_atom": 0.1}, {"order": "spins opposed in 2/3 of the Pu–Pu pairs at 6.65 Å and none at 7.15 Å", "energy_meV_per_magnetic_atom": 0.1}]}, "structure": {"cell": {"a": 6.658, "b": 11.52, "c": 7.146, "beta": 107.78}, "sites": [["Cs", "2a", 0, 0, 0], ["Cs", "4g", 0, 0.3334, 0], ["Ba", "4h", 0, 0.1665, 0.5], ["Pu", "2d", 0, 0.5, 0.5], ["O", "4i", 0.2852, 0, 0.6802], ["O", "8j", 0.1952, 0.3635, 0.6742]], "relaxed_in": "r²SCAN+U (U = 1 eV on Pu)", "starting_structure": "a calculated one from the Alexandria database"}, "ground_state": {"method": "r²SCAN+U", "program": "dft", "energy_above_hull_meV_per_atom": 0}, "notes_on_the_results": {"notes": ["By their coarse meshes of k-points, the list's energies can be several meV off.", "The lowest orders that were compared lie within 1 meV per magnetic atom of each other, so in this method the crystal would order only below about 10 K, if at all, unless other pairs of spins couple more strongly.", "The magnetic order is undecided, since the lowest states are too close to rank with confidence. One of them has opposed spins and no net moment, and the values are for another.", "No state is clearly lower than this one, of those found from seven collinear starts. The list's distances and energies, per Pu, are from rougher runs with fewer k-points, on the structure relaxed from parallel spins. With the full k-points, and relaxed only where that promised a gain, the best other state lies 0.1 meV per Pu lower. That is so slight that parallel spins are shown by convention. The gap depends on the order: in r²SCAN+U and on the same k-points, another state, with opposed spins and no net moment, has a gap that is 0.07 eV wider. The list leaves out the state without moments, which lies at +2179.", "The electrons with a U may settle in several states, and this is the lowest that a search found in this cell. A run that starts from free atoms' orbitals, with high parallel spins, ends instead in another insulating state. That lies 10 meV per atom above the lowest state that a search of the orbitals finds, with both on a starting guess that a learned potential had relaxed and DFT hadn't."]}}